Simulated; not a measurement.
{"formula": "Sr2YCu2MnO7", "space_group": "Ima2", "property": "refractive index and optical absorption", "method": {"name": "r²SCAN+U by independent particles, moved to HSE06's gap, without excitons, local fields, phonons or spin–orbit coupling", "program": "dft", "known_error": "We have no test on magnets, and in our tests on 54 other crystals with direct gaps over 1.2 eV, it missed the refractive index measured below the gap by 3% on average."}, "notes": ["HSE06 can hold up moments and open a false gap in a compound that is really a metal, as many with one d electron or a mixed valence are.", "The onsets share the error of HSE06's gap. In our tests on 44 magnetic insulators of 3d metals, HSE06 missed the measured gap, mostly an edge of absorption, by 0.7 eV on average, and was usually too wide.", "Coordinates of k are in the reciprocal axes of the conventional cell.", "The remaining notes are on the crystal's structure and ground state.", "r²SCAN binds monovalent Cu in oxides too weakly against divalent Cu and the metal, by about 0.1 eV for each Cu atom in our test against measurement. So it makes Cu₂O unstable against CuO and Cu, though the real one is stable.", "r²SCAN+U can choose the wrong magnetic order, or give one to a crystal that really has none."], "caution": "Some of these results are doubtful; see the notes after them.", "structure": {"cell": {"a": 23.21, "b": 5.384, "c": 5.386}, "sites": [["Sr", "8c", 0.149, 0.0064, 0], ["Y", "4a", 0, 0, 0.0029], ["Cu", "8c", 0.0707, 0.5006, 0.0025], ["Mn", "4b", 0.25, 0.5666, 0.0451], ["O", "4b", 0.25, 0.5924, 0.3992], ["O", "8c", 0.0625, 0.2481, 0.7546], ["O", "8c", 0.0624, 0.7487, 0.7513], ["O", "8c", 0.1722, 0.0058, 0.4973]], "relaxed_in": "r²SCAN+U (U = 1.7 eV on Mn)", "starting_structure": "a calculated one from the Materials Project"}, "values": {"refractive_index_at_long_wavelengths": 2.32, "electronic_permittivity": 5.37, "refractive_index_at_589_nm": 2.71, "refractive_index_at_589_nm_by_polarisation": {"along a": 2.3, "along b": 2.84, "along c": 2.93}, "birefringence_at_long_wavelengths": 0.329, "birefringence_at_589_nm": 0.628, "abbe_number": null, "onset_of_direct_absorption_at_1_per_μm_eV": 2.26, "onset_above_band_gap_eV": 0.09, "onset_of_direct_absorption_at_10_per_μm_eV": 2.72, "direct_absorption_at_589_nm_per_μm": 0, "efficiency_of_an_ideal_solar_cell_0.5_μm_thick_by_direct_absorption_percent": 16.6}, "ground_state": {"method": "r²SCAN+U", "program": "dft", "energy_above_hull_meV_per_atom": 63, "magnetic_order": "ferrimagnetic"}, "notes_on_the_results": {"notes": ["Every transition is moved up by 1.43 eV, which makes the least direct gap 2.21 eV, as in HSE06. The band gap in HSE06 is 2.17 eV, and without phonons nothing is absorbed between the two.", "The transition across r²SCAN+U's least direct gap, at the zone-boundary point k = (0, 0.5, 0.5), is weak: its Kane energy 2|p|²/m is 0.06 eV, as a mean over polarisations (0.19 along a, 0.00 along b and 0.00 along c). No transition at that point up to 3.0 eV higher has a mean Kane energy of 1 eV.", "Some polarisation reaches 1 per μm at 2.21 eV, and at 2.31 eV all of them do, a spread of 0.10 eV. By axis, it is first reached at 2.21 eV along a, 2.31 eV along b and 2.31 eV along c.", "Up to 9 eV, the mean ε₂, smoothed by 0.1 eV, has peaks of 12 at 2.8 eV and 3.5 at 7.7 eV.", "The mean index rises by 0.6523 from 656 to 486 nm, for an Abbe number of 2.6, which doesn't count, since the crystal absorbs at or near those wavelengths.", "Sunlight (AM1.5G) offers 11.1 mA/cm² above the band gap of 2.17 eV, of which a film 500 nm thick on a mirror, with no reflection at its front, absorbs 9.7. With only the radiative loss of a perfect absorber with that gap, a film's efficiency would be 16.6%. That is as uncertain as the absorption near the edge.", "The shift exceeds the gap that it corrects, so the strength of the absorption near the edge is uncertain. Where that absorption is strong, the index is uncertain too, even at long wavelengths. In a magnet one shift for all transitions is crude, and those within an ion's own shell, which colour many such crystals, are missing. Its magnetic order, with its orbitals, has less symmetry than the given structure, and so adds to any difference between polarisations. Domains, or warmth, would average that part out.", "The remaining notes are on the crystal's structure and ground state.", "The crystal has moments on Cu, which has no U, and in our tests on such compounds the gap in r²SCAN+U was typically a third of HSE06's."]}, "run_times": {"this_property": ["HSE06 single point with band energies (26 atoms, 25 k-points, bands at 9 k-points, spin-polarised): 2.3 min on 16 vCPUs (AMD EPYC).", "r²SCAN+U single point with independent-particle optics (26 atoms, 147 k-points, 244 bands, k·p interpolation between the k-points, spin-polarised): 4.9 min on 16 vCPUs (AMD EPYC).", "r²SCAN+U single point with independent-particle optics (26 atoms, 147 k-points, 1 k-point for the optics, 73 empty bands, spin-polarised): 3.0 min on 16 vCPUs (AMD EPYC).", "Together these used 2.7 vCPU-hours."]}}